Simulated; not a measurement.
{"formula": "Pd3Pt7", "space_group": "C2/m", "property": "Bader charges", "method": {"name": "r²SCAN, with Bader's analysis of the density", "program": "our DFT code", "known_error": "In our tests on over 100 crystals, our DFT code's and VASP's mean charges of an element differed by 0.01 e in the median, and by about 0.3 e at most, in perchlorates, where our DFT code's match a calculation with all the electrons."}, "notes": ["A Bader charge is not an oxidation state: in a salt it's usually smaller, and in an alloy it also counts how the atoms share the space.", "Our own script averages the atoms' charges, and gives any maximum of the density on a bond between two like atoms of a non-metal or metalloid to those atoms.", "Electrons between the atoms, as in an electride, count as an atom's unless the density has a maximum there.", "The values leave out spin–orbit coupling."], "caution": "The crystal's structure or ground state is in some doubt; see the notes after the results.", "values": {"mean_charges_e": {"Pd": 0.17, "Pt": -0.07}, "mean_basin_volumes_Å3": {"Pd": 13.6, "Pt": 15.8}}, "structure": {"cell": {"a": 14.148, "b": 3.927, "c": 5.56, "beta": 101.32}, "sites": [["Pd", "2a", 0, 0, 0], ["Pd", "4i", 0.2012, 0, 0.5998], ["Pt", "2c", 0, 0, 0.5], ["Pt", "4i", 0.1998, 0, 0.0979], ["Pt", "4i", 0.4003, 0, 0.2023], ["Pt", "4i", 0.4001, 0, 0.7016]], "relaxed_in": "r²SCAN", "starting_structure": "a calculated one from the Alexandria database"}, "ground_state": {"method": "r²SCAN", "program": "our DFT code", "energy_above_hull_meV_per_atom": 4, "magnetic_order": "ferromagnetic", "kind_of_order_is_decided_in_this_method": false}, "notes_on_the_results": {"notes": ["The remaining notes are on the crystal's structure and ground state.", "The magnetic order is undecided, since the lowest states are too close to rank with confidence. DFT often gives a metal weak moments that the real one lacks, so this one's may not be real.", "The moments vanish in a run with spin–orbit coupling, so the magnetic order that is given may exist only without it."]}, "run_times": {"this_property": ["Our DFT code, r²SCAN single point with Bader charges (10 atoms, 648 k-points, spin-polarised): 57 s on 16 vCPUs (AMD EPYC)."]}}